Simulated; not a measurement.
{"molecule": "Mo(PF3)5", "what": "The cross section and rate for the ionisation of pentakis(trifluorophosphine)molybdenum by electrons, with its polarisability, in the gas", "formula": "F15MoP5", "ligands": {"PF3": "trifluorophosphine"}, "about": "Each species is calculated as one molecule in vacuum, in its lowest form found. Molecules are chosen to fill series, and some have never been made.", "series": ["The ions of Mo(CO)₅₋ₙ(PF3)ₙ, in the gas", "The ions of Mo(PF3)ₙ, in the gas"], "method": {"structure": "The lowest form found of the neutral, a singlet, from starts that the learned potential OrbMol-v2 proposed. It was relaxed in ωB97X-D3(BJ), in PySCF.", "cross_section": "The binary-encounter-Bethe (BEB) model of Kim and Rudd (Phys. Rev. A 50, 3954), a formula with no fitted constant, on the binding and kinetic energies of Hartree–Fock orbitals from PySCF 2.15.1. Those are in def2-TZVP. The level with the largest share (99%) of the orbital that ωB97X-D3(BJ)'s ion lacks is moved to ωB97M-V's vertical ionisation energy, as is any that lies above that, and the others keep Hartree–Fock's energies, which are often too deep. The rates depend strongly on those levels, so they're rougher than the peak. It's the total over all the ions that a collision gives, but leaves out excitation followed by autoionisation. Orbitals of like energies are listed together. Atoms beyond Ne have that basis uncontracted, and SBKJC core potentials, after Huo and Kim (Chem. Phys. Lett. 319, 576). Ionisation from those cores is left out.", "on_G₀W₀'s_levels": "The same sum, on ωB97X-D3(BJ)'s orbitals in that basis, with their binding energies from PySCF's G₀W₀ (density-fitted, by analytic continuation), and with no level moved. Each estimates a band of the photoelectron spectrum, without spin–orbit coupling, though beyond about 20 eV a real band often breaks up into satellites. Levels that DFT puts deeper than 40 eV only keep DFT's energies, and are marked so. A level's make-up is Löwdin's, in the free atoms' orbitals.", "dipole_and_polarisability": "ωB97M-V without its VV10 term, in PySCF, with all electrons in x2c-TZVPPall and diffuse functions. The polarisability is the electronic part alone, from the dipole in small static fields."}, "checks_against_measurements": ["On 1 measured peak cross section of a transition metal's compound, BEB on Hartree–Fock's levels is off by 0.30 Å² (2.0%), but that is too few to judge. BEB on G₀W₀'s levels is off by 9.7%.", "The rates, and the cross sections away from the peak, aren't checked.", "On 23 measured first photoelectron bands of transition metals' compounds (mostly closed shells), G₀W₀ is off by a mean of 0.25 eV (2.6%) and at most 0.7 eV, which passes the limit of 5% that was set beforehand. Their deeper levels aren't checked.", "On 16 measured polarisabilities (of hydrides, halides, three metallocenes and OsO4), ωB97M-V is off by a mean of 0.31 Å³ (3.6%), which passes the limit of 6% that was set beforehand, as do its trends. It had no case like this one, so this counts as unchecked."], "vertical_ionisation_energy_eV": {"ωB97M-V": 9.0, "PBE0-D3(BJ)": 9.09, "r²SCAN-D4": 9.01, "B2GP-PLYP-D3(BJ)": 9.36}, "Hartree–Fock_orbitals_[binding_eV,kinetic_eV,electrons]": [[10.1, 41.5, 6, "moved to the ionisation energy"], [13.9, 46.1, 4], [14.6, 46.7, 2], [15.1, 44.5, 2], [16.8, 51.3, 2], [18.6, 90.9, 8], [18.9, 90.2, 14], [19.3, 87.1, 8], [20.2, 82.1, 12], [20.5, 81.0, 8], [21.4, 71.2, 8], [22.1, 74.0, 16], [22.3, 72.9, 4], [22.4, 63.9, 2], [25.6, 63.8, 8], [26.1, 58.3, 2], [45.1, 104.7, 20], [46.6, 92.5, 10], [50.6, 48.9, 6], [81.7, 32.5, 2], [717.3, 1013.4, 30]], "BEB_cross_section_Å²": {"10 eV": 0.43, "12 eV": 1.32, "15 eV": 2.58, "20 eV": 5.17, "30 eV": 13.3, "50 eV": 22.9, "70 eV": 27.0, "100 eV": 28.9, "200 eV": 26.2, "500 eV": 17.2, "1000 eV": 11.0}, "its_peak": {"eV": 110, "Å²": 28.9}, "BEB_rate_coefficient_for_Maxwellian_electrons_m³_per_s": {"kT = 2 eV": {"value": 6e-16, "with_the_methods'_highest_and_lowest_ionisation_energies": [4.8e-16, 6e-16]}, "kT = 3 eV": {"value": 4e-15, "with_the_methods'_highest_and_lowest_ionisation_energies": [3.4e-15, 4e-15]}, "kT = 5 eV": {"value": 2.4e-14, "with_the_methods'_highest_and_lowest_ionisation_energies": [2.2e-14, 2.4e-14]}, "kT = 10 eV": {"value": 1.4e-13, "with_the_methods'_highest_and_lowest_ionisation_energies": [1.3e-13, 1.4e-13]}}, "on_G₀W₀'s_levels": {"G₀W₀_levels_[binding_eV,kinetic_eV,electrons,make-up]": [[9.0, 45.2, 4, "76% Mo 4d"], [9.2, 44.0, 2, "73% Mo 4d"], [12.3, 54.1, 4, "38% F 2p, 29% P 3s"], [13.0, 55.2, 2, "37% F 2p, 25% Mo 4d"], [13.6, 53.3, 2, "37% Mo 4d, 36% F 2p"], [14.6, 60.8, 2, "57% F 2p"], [15.8, 93.9, 4, "100% F 2p"], [16.0, 92.3, 12, "99% F 2p"], [16.5, 89.0, 12, "97% F 2p"], [16.8, 85.0, 2, "95% F 2p"], [17.4, 82.3, 8, "98% F 2p"], [17.7, 81.3, 12, "98% F 2p"], [18.5, 66.1, 4, "76% F 2p"], [18.8, 68.1, 4, "81% F 2p"], [19.5, 57.2, 2, "66% F 2p, 23% P 3p"], [19.5, 74.7, 12, "82% F 2p"], [19.7, 73.5, 8, "80% F 2p"], [22.6, 64.1, 8, "58% F 2p, 24% P 3s"], [22.8, 56.8, 2, "49% F 2p, 27% P 3s"], [38.4, 105.4, 20, "88% F 2s"], [39.9, 90.0, 10, "75% F 2s"], [45.1, 49.0, 6, "97% Mo 4p", "DFT's"], [72.0, 32.9, 2, "94% Mo 4s", "DFT's"], [675.3, 1012.8, 30, "100% F 1s", "DFT's"]], "BEB_cross_section_Å²": {"10 eV": 0.393, "12 eV": 1.23, "15 eV": 2.81, "20 eV": 7.2, "30 eV": 17.7, "50 eV": 28.6, "70 eV": 33.1, "100 eV": 34.8, "200 eV": 31.1, "500 eV": 20.2, "1000 eV": 12.7}, "its_peak": {"eV": 104, "Å²": 34.8}, "BEB_rate_coefficient_for_Maxwellian_electrons_m³_per_s": {"kT = 2 eV": 6.2e-16, "kT = 3 eV": 4.5e-15, "kT = 5 eV": 3e-14, "kT = 10 eV": 1.8e-13}, "agreement": "Its first level, at 8.95 eV, is 1% below ωB97M-V's vertical ionisation energy without its spin–orbit shift. Its peak is 20% above that on Hartree–Fock's levels, and its rate at kT = 3 eV is 14% above theirs."}, "in_ωB97M-V": {"dipole_moment_D": 2.17, "mean_polarisability_Å³": 24.0}, "atoms_in_ωB97X-D3(BJ)_Å": "Mo 0.000 0.000 0.000; F 0.288 2.749 1.968; P -0.687 1.608 1.540; F -1.912 2.513 1.200; F -1.138 1.157 2.974; F -0.165 -1.807 -2.869; P 0.666 -1.588 -1.567; F 0.740 -3.082 -1.095; F 2.070 -1.498 -2.242; F 2.718 1.493 1.445; P 2.243 0.297 0.562; F 2.975 -0.850 1.344; F 3.279 0.478 -0.591; F -2.877 -1.719 -0.338; P -2.200 -0.346 -0.684; F -3.365 0.585 -0.221; F -2.519 -0.318 -2.211; F 1.165 2.823 -1.240; P 0.196 1.613 -1.505; F -1.056 2.468 -1.921; F 0.694 1.293 -2.962", "run_times": ["ωB97X-D3(BJ) relaxations of a neutral species, with its vibrations, and its single points in four functionals and with spin–orbit coupling, and its ions at that structure, its Hartree–Fock orbitals and its dipole in small fields, in PySCF (21 atoms): 6,000 s on 32 vCPUs (AMD EPYC).", "ωB97X-D3(BJ) single points of a neutral and its cation, with the neutral's Hartree–Fock orbitals and G0W0 levels, in PySCF (21 atoms): 3,376 s on 60 vCPUs (AMD EPYC)."]}